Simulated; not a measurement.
{"formula": "TaCrAlC", "space_group": "P6_3mc", "property": "plasma frequency and Fermi velocity", "method": {"name": "r²SCAN", "program": "The DFT code and BoltzTraP2 26.3.1", "known_error": "In our tests on 28 metals, its plasma frequencies missed the measured ones by 13% in the median and were mostly too high, most of all in the magnets Fe and FeSn, at 1.7 and 2.6 times the measured."}, "notes": ["BoltzTraP2 interpolated the bands from 243 irreducible k-points. The sums over the Fermi surface are at 300 K, without spin–orbit coupling, averaged over magnetic domains. The plasma frequency is Drude's, unscreened. All electrons are taken to have one mean free path λ, which isn't calculated. Correlations that make electrons heavier are left out.", "These are the figures of the magnetic order that is given, and can change much with that order.", "The remaining notes are on the crystal's structure and ground state.", "r²SCAN puts the magnetic metals Cr, Fe and Co too low in energy beside many of their compounds, so one that has been made can seem unstable, most of all where that element is among its competing phases.", "A non-collinear magnetic order, of which none was calculated, may be lower.", "r²SCAN can give a metal moments that are too large, or that the real one lacks, and can choose the wrong order."], "caution": "The crystal's structure or ground state is in some doubt; see the notes after the results.", "values": {"plasma_frequency_eV": 1.96, "rms_fermi_velocity_1e5_m_per_s": 2.43, "resistivity_times_mean_free_path_1e-16_ohm_m2": 34.0, "lowest_plasma_frequency_eV": 1.43, "highest_plasma_frequency_eV": 2.18, "resistivity_times_mean_free_path_along_best_axis_1e-16_ohm_m2": 29.0, "resistivity_times_mean_free_path_along_worst_axis_1e-16_ohm_m2": 51.9}, "structure": {"cell": {"a": 3.005, "c": 13.459}, "sites": [["Ta", "2b", "1/3", "2/3", 0], ["Cr", "2b", "1/3", "2/3", 0.3274], ["Al", "2b", "1/3", "2/3", 0.6683], ["C", "2a", 0, 0, 0.4017]], "relaxed_in": "r²SCAN", "starting_structure": "a calculated one from the Open Quantum Materials Database"}, "ground_state": {"method": "r²SCAN", "program": "dft", "energy_above_hull_meV_per_atom": 150, "magnetic_order": "antiferromagnetic"}, "notes_on_the_results": {"notes": ["The plasma frequency is 2.18 eV in the ab plane and 1.43 along c, with a root mean square of 1.96. On their own k-mesh, these sums have 0.33 states per eV and atom at the Fermi level.", "The resistivity times λ is 29.0 × 10⁻¹⁶ Ω m² in the ab plane and 51.9 along c, with a harmonic mean of 34.0.", "The remaining notes are on the crystal's structure and ground state.", "In its magnetic order, a distortion shifts atoms by up to 0.03 Å, which is averaged out in the structure that is given."]}, "run_times": {"this_property": ["r²SCAN single point with band energies, 5 runs (32 atoms, 256 k-points, spin-polarised): from 1.7 min (bands at 46 k-points) to 9.3 min (bands at 320 k-points) on 16 vCPUs (Intel Xeon), summing to 29 min.", "BoltzTraP2, band interpolation and Boltzmann transport, 3 runs (32 atoms): from 4 s (30 bands, 105 irreducible k-points) to 5 s (28 bands, 46 irreducible k-points) on 4 vCPUs (AMD EPYC), summing to 13 s.", "Together these used 7.7 vCPU-hours."]}}